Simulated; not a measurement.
{"formula": "CuAlGeSe4", "space_group": "I-4", "property": "surface energy and band edges", "of": {"face": "(1 0 1)", "terminations": ["Se, with Al at 0.68 Å, Se at 1.40 Å and Ge at 1.91 Å beneath it as cut", "Cu, with Se at 0.65 Å beneath it as cut"]}, "method": {"name": "r²SCAN on a slab", "program": "dft"}, "notes": ["The cut breaks 6.0 Cu–Se (2.43 Å) and 3.0 Al–Se (2.41 Å) bonds per nm², for the two new faces together.", "The slab's two sides differ, so its energy and stress are their means, and any pair of numbers is in the order of the terminations.", "The slab is bare and stoichiometric. A learned potential (PET-OMat) chose its cut.", "The remaining notes are on the crystal's structure and ground state.", "r²SCAN puts Cu's and Ag's filled d levels too high, so such a compound's gap is typically 0.6 to 1.1 eV too narrow, and can close."], "caution": "Some of these results are doubtful; see the notes after them.", "structure": {"cell": {"a": 5.526, "c": 10.735}, "sites": [["Cu", "2a", 0, 0, 0], ["Al", "2c", 0, 0.5, 0.25], ["Ge", "2b", 0, 0, 0.5], ["Se", "8g", 0.2359, 0.2582, 0.6312]], "relaxed_in": "r²SCAN", "starting_structure": "a calculated one from the Materials Project", "slab": {"atoms": 35, "thickness_A": 24.6, "surface_cell": {"a": 5.53, "b": 6.64, "gamma": 114.6}}}, "values": {"mean_surface_energy_J_per_m2": null, "ionisation_energy_eV": null, "electron_affinity_eV": null}, "ground_state": {"method": "r²SCAN", "program": "dft", "energy_above_hull_meV_per_atom": 0, "magnetic_order": "none"}, "notes_on_the_results": {"notes": ["As cut, the slab has an electric field inside, from a polar cut or from charge that passes between its sides, and it wasn't relaxed. Another termination of this face needn't have one. Such a field tilts a slab's levels, and makes its energy depend on its thickness. So its figures are unreliable, and none is given as a value."], "on_the_method": {"known_error": "None applies, since it gives no value."}}, "run_times": {"this_property": ["The learned potential PET-OMat, first guess at the structure, which DFT may not use (7 atoms): 11 s on 4 vCPUs (AMD EPYC).", "The learned potential PET-OMat, screening and relaxations of candidate slabs, 4 runs (at most 128 atoms): from 73 s (1 face) to 7.3 min (14 faces) on 16 vCPUs, summing to 12 min.", "r²SCAN single point, 35 runs: from 17 s (42 atoms, 6 k-points, cell with vacuum) to 7.2 min (84 atoms, 35 k-points, cell with vacuum) on 16 vCPUs (AMD EPYC), summing to 56 min.", "r²SCAN single point, 7 runs: from 12 s (7 atoms, 112 k-points) to 26 s (14 atoms, 56 k-points) on 4 vCPUs (AMD EPYC), summing to 2.1 min.", "r²SCAN relaxation in a fixed cell, 7 runs (cell with vacuum): from 71 s (42 atoms, 6 k-points, 13 steps) to 4.2 min (84 atoms, 20 k-points, 5 steps) on 16 vCPUs (AMD EPYC), summing to 16 min.", "r²SCAN single point with band energies, 2 runs (cell with vacuum): 2.9 min (56 atoms, 18 k-points, bands at 22 k-points) and 4.5 min (84 atoms, 15 k-points, bands at 17 k-points) on 16 vCPUs (AMD EPYC).", "r²SCAN single point with band energies, 2 runs (7 atoms, bands at 1 k-point): 7 s (4×4×4 k-mesh) and 9 s (5×5×5 k-mesh) on 4 vCPUs (AMD EPYC).", "HSE06 single point with band energies (7 atoms, 5×5×5 k-mesh, bands at 4 k-points): 32 s on 16 vCPUs (AMD EPYC).", "HSE06 single point, 3 runs (6 k-points, cell with vacuum): from 2.8 min (42 atoms) to 8.7 min (56 atoms) on 16 vCPUs (AMD EPYC), summing to 19 min.", "Together these used 30 vCPU-hours.", "These runs were for 9 cuts of its faces together."]}}